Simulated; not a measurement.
{"formula": "Tl2CeU2Se6", "space_group": "C2/m", "property": "a calculation that gave no result", "of": {"calculation": "a calculation of field gradients", "settings": {"element": "Se", "spin_orbit": false}}, "method": {"name": "a calculation of field gradients, for the crystal as relaxed in r²SCAN+rVV10", "program": "dft"}, "notes": ["The remaining notes are on the crystal's structure and ground state.", "r²SCAN leaves the 4f electron of trivalent Ce at the Fermi level, which can make an insulator a metal. A partly filled 4f shell has several states in r²SCAN, and a calculation can end in one that is up to 0.1 eV per atom above the lowest.", "A partly filled 5f shell has several states in r²SCAN, and a calculation can end in one that is up to 0.1 eV per atom above the lowest, with another gap and another ranking of the magnetic orders.", "The ground state's moments on uranium are the spins alone, without the orbital moments that spin–orbit coupling brings. The real moments on uranium, and their order, may be quite different, or they may vanish.", "r²SCAN puts the filled 5f levels of uranium too high and the empty ones too low, which can close a gap, and then makes its magnetic order unreliable.", "r²SCAN+rVV10 can give a metal moments that are too large, or that the real one lacks, and can choose the wrong order."], "caution": "The crystal's structure or ground state is in some doubt; see the notes after the results.", "structure": {"cell": {"a": 7.404, "b": 12.736, "c": 7.974, "beta": 107.64}, "sites": [["Tl", "4g", 0, 0.1646, 0], ["Ce", "2c", 0, 0, 0.5], ["U", "4h", 0, 0.3338, 0.5], ["Se", "4i", 0.2753, 0, 0.2939], ["Se", "8j", 0.2367, 0.1726, 0.7083]], "relaxed_in": "r²SCAN+rVV10", "starting_structure": "a calculated one from the Alexandria database"}, "ground_state": {"method": "r²SCAN+rVV10", "program": "dft", "energy_above_hull_meV_per_atom": 40, "magnetic_order": "ferromagnetic", "kind_of_order_is_decided_in_this_method": false}, "notes_on_the_results": {"notes": ["It was stopped before it finished.", "The remaining notes are on the crystal's structure and ground state.", "The magnetic order is undecided, since an order that lay near or below parallel spins in rougher runs has no final run on this structure.", "The ground state's bands, in r²SCAN+rVV10, touch or overlap only slightly, and that functional can close a real gap."]}, "run_times": {"this_calculation": ["r²SCAN+rVV10 single point with electric field gradients, with its SCF unconverged, 2 runs (22 atoms, 294 k-points, spin-polarised): 52 to 53 min each on 32 vCPUs (Intel Xeon).", "r²SCAN+rVV10 single point with electric field gradients, with its SCF unconverged, 2 runs (22 atoms, 140 k-points, spin-polarised): 29 to 58 min each on 16 vCPUs (Intel Xeon).", "r²SCAN+rVV10 single point with electric field gradients, out of memory (22 atoms, 294 k-points, spin-polarised): 2 s on 32 vCPUs (Intel Xeon).", "Together these used 79 vCPU-hours."]}}